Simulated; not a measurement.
{"film": "amorphous In–Ga–Zn oxide (In:Ga:Zn = 1:3:6)", "defect": "one added H", "method": "Plane-wave PAW DFT in VASP 6.6.1, with the potentials In_d, Ga_d_GW, Zn, O and H, at 450 eV, in a periodic amorphous cell of about 72 metal atoms, made self-consistent at the one k-point (¼, ¼, ¼). Each run begins with a rough one in PBEsol, which in a charged cell gives a BRMIX warning, as it starts from neutral atoms. Every run is a single point at a structure that r²SCAN relaxed in our DFT code, in a cell that a learned potential had quenched. A defect's structure is a minimum from a search about one site. It needn't be the lowest there, nor its charge the stable one. The cell has one defect for about 100 O, and a uniform background cancels any charge. Its O are matched to the perfect film's by the least movement, which also names any vacant site, and a distance from the defect is from the nearest of that site and its H. r²SCAN and LAK are meta-GGAs, and HSE06 is a screened hybrid. A shift is a core electron's binding energy, as XPS sees it, less its element's mean in the perfect cell. An initial-state shift has no hole, and is that of the depth of r²SCAN's 1s level, for the metals too. A shift with the hole comes from the cost in total energy of taking an electron from one atom's O 1s, In 3d, Ga 2p or Zn 2p shell and out of the cell, while the valence electrons relax, without spin, and the atoms and the other core electrons are held. That cost less the 1s level's depth is set against its mean over eight O, or two atoms of that metal, drawn at random from the perfect cell, and the difference is added to the initial-state shift. A defect's cell is aligned with the perfect one on the levels of the half of the atoms that lie furthest from the defect. The atoms described are any hydroxyl's O, the nearest metal to any H on metal and, where electrons are trapped, the nearby metal or pair of metals whose spheres gain most s electrons in r²SCAN. Beside an H, those must also match the metals that hold the electrons in our DFT code. If that leaves no O or no metal, the most changed one is added, which is that within 4 Å whose 1s level the defect moves most, up or down. In, Ga and Zn count as bonded to O within 2.65, 2.35 and 2.5 Å, and to H within 2.45, 2.2 and 2.25, and H to O within 1.3.", "film's_making": "The film is modelled by 8 cubic, periodic and stoichiometric cells of 154 atoms, with no surface and no hydrogen of their own. A learned potential cooled each from a melt, at 10 K/ps from 1,900 to 700 K, at no pressure. r²SCAN relaxed the cells to zero pressure, though a cube keeps a shear stress of about 1 GPa, and aged them: it put a vacancy (neutral, and +2) or a proton at each O, or a hydride beside each metal atom, relaxed, undid that and relaxed again, and kept any form that was over 0.04 eV lower with no O–O or metal–metal bond. A wider search can still find lower ones. A sputtered or ALD film isn't made so, and its structure may differ.", "known_errors": "An initial-state shift can have the wrong sign beside a defect: in our first 450 or so defects, r²SCAN's hole added 0.4 to 1.0 eV at a hydroxyl, and took 0.3 to 1.0 eV from a metal with trapped electrons, 0.2 ± 0.1 from a hydride's metal and 0.1 ± 0.2 from an O beside a vacancy. Beside a charged defect that was alone, with no free carriers, the shifts would be roughly 0.2 eV higher for each positive charge and lower for each negative one, which can be 100% of them, and that isn't added. The few drawn atoms leave the zero of the shifts with a hole unsure by about 0.04 eV, or 8% of a shift of 0.5 eV. In five defects' cells, a cutoff of 600 eV or four k-points moved r²SCAN's shifts by at most 0.01 eV, or 2% of their mean size. Between gases, such shifts were within about 5% of those of PySCF with all electrons, though each metal had only two or three gases. No larger cell was tried, and no second code has repeated a film.", "lab_check": "Against hydroxyls' measured O 1s shifts in eight crystalline hydroxides and oxyhydroxides, r²SCAN's were 14% (0.16 eV) off on average, mostly too small, which passes our bar of 25%. LAK's and HSE06's were 12% off. In amorphous InGaZnO₄, ZnGa₂O₄ and ZnAl₂O₄, seven separations of O 1s from a metal's line, less the same in that metal's own oxide, were 92% (0.23 eV) off in r²SCAN, which misses that bar, though the sources themselves scatter by 0.1 to 0.3 eV. The shifts of metal–metal bonds in GaSe and InSe had the right sign and were 33% too small, but are too few for a test. No shift at a vacancy or a hydride was checked.", "series": "XPS shifts: added H atoms in amorphous In–Ga–Zn oxide (In:Ga:Zn = 1:3:6)", "cell": {"name": "cell 8, site 78", "atoms_with_no_defect": "In7 Ga21 Zn42 O84", "side_Å": 12.48, "film's_density_g/cm³": 5.44}, "charge": "−1", "hydrogen_is": "H on metal", "atoms_within_4_Å_of_the_defect_or_described_below,_by_their_numbers_in_this_cell,_xyz_in_Å": "H 154: 0.00 0.00 0.00; Zn 35: 1.30 0.74 0.80; Zn 51: -1.56 -0.16 1.08; Zn 31: 0.47 -1.35 -1.40; O 84: -0.52 0.97 2.33; O 149: 1.03 -2.37 0.16; O 122: -1.48 -0.81 -2.22; O 71: 2.69 1.09 -0.77; O 140: -2.26 1.97 0.51; O 76: -0.73 2.01 -2.18; Zn 68: -0.68 2.72 1.30; O 78: 1.23 2.77 0.69; O 119: -1.36 -2.09 1.93; O 100: 1.14 -0.36 -2.93; Zn 34: -0.59 -3.36 0.44; Ga 9: -0.65 0.58 -3.35; O 93: -3.41 -0.81 0.56; O 129: 2.66 0.80 2.24; Zn 48: -2.45 2.37 -1.37; Zn 61: -3.31 -0.73 -1.41; O 101: -2.05 -3.26 -0.83; Ga 13: 2.52 2.98 -0.62", "about_this_form": ["This form came from a search for H on metal, which usually isn't the lowest at this charge: in r²SCAN a hydroxyl beside a metal–metal bond is often lower.", "The film doesn't go back once this defect is undone, so its changes include a lasting rearrangement."], "atoms": [{"line": "O 1s of atom 100", "is": "the most changed O within 4 Å", "neighbours_(and_how_many_O_each_metal_has)": "Zn at 1.90 Å (4 O), Zn at 1.93 Å (4 O), Zn at 2.06 Å (4 O), Ga at 2.06 Å (5 O)", "from_the_defect_Å": 3.17, "in_the_perfect_film": "Zn at 1.86 Å (4 O), Zn at 1.87 Å (4 O), Zn at 1.93 Å (4 O)", "moved_from_there_Å": 0.79, "initial-state_shift_in_r²SCAN_eV": -0.19, "of_which_the_change_from_the_perfect_film_eV": 0.46, "shift_with_the_hole_eV": {"r²SCAN": -0.24, "LAK": -0.26, "HSE06": -0.27}}, {"line": "Zn 2p of atom 35", "is": "the nearest metal to an H on metal", "neighbours": "O at 1.98, 2.03, 2.13 and 2.39 Å; H at 1.69 Å; nearest metal Zn at 2.84 Å", "from_the_defect_Å": 1.69, "in_the_perfect_film": "O at 1.87, 1.95, 2.06, 2.21 and 2.41 Å; nearest metal Zn at 2.86 Å", "moved_from_there_Å": 0.12, "initial-state_shift_in_r²SCAN_eV": 0.5, "of_which_the_change_from_the_perfect_film_eV": 0.89, "shift_with_the_hole_eV": {"r²SCAN": 0.35, "LAK": 0.39, "HSE06": 0.38}}], "other_atoms_within_4_Å": {"columns": "the atom (and its neighbours), its distance from the defect in Å, its initial-state shift in r²SCAN, and the change in that from the perfect film, in eV", "rows": ["Zn 51 (4 O and 1 H, was 5 O) 1.91 0.52 0.67", "Zn 31 (4 O and 1 H, was 4 O) 2.00 0.02 0.37", "O 84 (GaZn3) 2.58 -0.18 0.25", "O 149 (Zn4, was Zn3) 2.59 -0.58 0.26", "O 122 (InGaZn2) 2.79 0.01 -0.15", "O 71 (Ga2Zn2) 3.00 0.12 0.17", "O 140 (GaZn3) 3.04 0.31 0.24", "O 76 (Ga2Zn) 3.06 -0.10 -0.09", "Zn 68 (4 O) 3.09 0.19 0.20", "O 78 (GaZn3) 3.11 -0.02 0.00", "O 119 (GaZn3) 3.15 0.09 0.02", "Zn 34 (4 O) 3.44 -0.30 -0.17", "Ga 9 (5 O, was 4 O) 3.46 -0.14 -0.23", "O 93 (InZn3) 3.55 -0.01 0.00", "O 129 (Ga2Zn) 3.56 0.30 0.07", "Zn 48 (4 O) 3.67 -0.21 0.09", "Zn 61 (4 O) 3.67 0.02 -0.06", "O 101 (InGaZn) 3.94 -0.60 -0.03", "Ga 13 (4 O) 3.95 0.27 0.18"]}, "initial-state_shifts_in_r²SCAN_of_the_cell's_84_O": {"mean_change_from_the_perfect_film_of_the_12_within_4_Å_eV": 0.1, "greatest_eV": {"here": 1.19, "at_the_same_sites_in_the_perfect_film": 1.15}, "number_over_+0.8_eV": {"here": 2, "at_the_same_sites_in_the_perfect_film": 1}}, "rough_addition_to_the_shifts_beside_the_defect_if_it_were_alone,_with_no_background_or_free_carriers,_as_a_point_charge_in_the_film's_calculated_static_permittivity_eV": -0.23, "mean_seconds_for_one_hole_on_16_vCPUs,_with_the_last_two_starting_from_r²SCAN's_orbitals": {"the start in PBEsol": 406, "r²SCAN": 420, "LAK": 487, "HSE06": 2948}, "run_times": ["r²SCAN ground state, with core levels and field gradients, in VASP, 2 runs (154 to 155 atoms): 351 to 494 s each on 16 vCPUs (AMD EPYC, Intel Xeon).", "single points with a core hole in r²SCAN, then LAK, then HSE06, in VASP, 2 runs (155 atoms): 4,060 to 4,465 s each on 16 vCPUs (AMD EPYC, Intel Xeon).", "LAK ground state, with core levels and field gradients, in VASP (155 atoms): 632 s on 16 vCPUs (Intel Xeon).", "HSE06 ground state, with core levels and field gradients, in VASP (155 atoms): 2,308 s on 16 vCPUs (AMD EPYC)."]}